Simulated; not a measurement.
{"formula": "Cr3CN", "space_group": "Cmcm", "property": "relaxed structure and formation energy", "method": {"name": "r²SCAN", "program": "dft", "known_error": "On magnetic metals in our tests, it missed measured formation enthalpies by 0.08 eV per atom and volumes by 2% on average. Its competing phases and elements may have used any of our builds. Put on one zero, their energies agreed within 0.13 meV per atom in nine of ten, but about one magnetic run in fifty ended in another state."}, "notes": ["A learned potential took the relaxation's first steps, and DFT finished it. No distortion of lower symmetry was looked for, except any that an order of spins or orbitals brings, so the crystal may be unstable against one.", "The hull is built from a list of measured and predicted phases of these elements, in the same method. Most of those were relaxed by a learned potential and then loosely by DFT, which in a few left the potential's cell as it was.", "In our tests the cohesive energies of 22 transition metals missed by 0.4 eV per atom on average, and a compound carries its elements' errors in proportion.", "The states at the Fermi level are averaged over about 0.1 eV.", "A label such as Cr1 counts that element's sites, in the structure's order.", "Our list of phases has no other structure of this formula, so none was compared.", "A non-collinear magnetic order, of which none was calculated, may be lower.", "r²SCAN can give a metal moments that are too large, or that the real one lacks, and can choose the wrong order.", "r²SCAN puts the magnetic metals Cr, Fe and Co too low in energy beside many of their compounds, so this crystal's energy above the hull may be too high."], "values": {"formation_energy_eV_per_atom": -0.224, "energy_above_hull_meV_per_atom": 123, "cohesive_energy_eV_per_atom": 4.8, "band_gap_eV": 0.0, "states_at_fermi_level_per_eV_per_atom": 0.49, "unenhanced_sommerfeld_coefficient_mJ_per_K2_per_mol_of_atoms": 1.15, "density_g_per_cm3": 6.35, "volume_Å3_per_atom": 9.52, "magnetic_order": "antiferromagnetic", "kind_of_order_is_decided_in_this_method": true, "net_moment_μB_per_formula_unit": 0.0, "dimensions_of_bonding": 3, "is_polar": false, "nearest_neighbours_Å": {"Cr–N": 1.93, "Cr–C": 2.0}, "neighbours": {"Cr1": "2 N at 1.93 Å, 2 C at 2.00 Å and 12 Cr at 2.71 to 2.94 Å [CrN₂C₂ tetrahedron, angles 94 to 127°]", "Cr2": "2 N at 2.03 Å, 3 C (2 at 2.23 and 1 at 2.42 Å) and 11 Cr at 2.43 to 2.94 Å", "C": "8 Cr (2 at 2.00, 4 at 2.23 and 2 at 2.42 Å)", "N": "6 Cr (2 at 1.93 and 4 at 2.03 Å)"}, "lowest_mixture_of_other_formulas": [{"formula": "Cr3C2", "space_group": "Pnma", "share_of_atoms": 0.5, "formation_energy_eV_per_atom": -0.004, "structure_is_from": "the Materials Project"}, {"formula": "CrN", "space_group": "Fm-3m", "share_of_atoms": 0.4, "formation_energy_eV_per_atom": -0.862, "structure_is_from": "the Materials Project"}, {"formula": "Cr", "share_of_atoms": 0.1}], "energy_above_that_mixture_meV_per_atom": 123}, "structure": {"cell": {"a": 2.942, "b": 9.369, "c": 6.907}, "sites": [["Cr", "4c", 0, 0.0927, 0.25], ["Cr", "8f", 0, 0.3608, 0.0743], ["C", "4c", 0, 0.738, 0.25], ["N", "4a", 0, 0, 0]], "relaxed_in": "r²SCAN", "before_relaxation": {"source": "a calculated one, made by putting other elements into a structure from the Materials Project or the Crystallography Open Database and relaxing it with the learned potential PET-OMat", "space_group": "Cmcm", "cell": {"a": 2.757, "b": 9.23, "c": 6.923}, "sites": [["Cr", "4c", 0, 0.0937, 0.25], ["Cr", "8f", 0, 0.3505, 0.0711], ["C", "4c", 0, 0.7468, 0.25], ["N", "4a", 0, 0, 0]]}}, "notes_on_the_results": {"notes": ["Through its 2 C and 2 N, Cr1 shares edges with 6 Cr, and corners with 12 Cr (Cr–N/C–Cr 94 to 180°). Through its 3 C and 2 N, Cr2 shares edges with 9 Cr, and corners with 13 Cr (Cr–N/C–Cr 94 to 180°).", "The formation energy is relative to antiferromagnetic bcc Cr, graphite and N₂ molecules.", "In its magnetic order, a distortion strains the crystal by up to 1.4% and shifts atoms by up to 0.08 Å, which is averaged out in the structure that is given. Before that averaging, half of Cr2 has 2 N at 2.05 Å and half has 2 N at 2.01 Å."]}, "run_times": {"relaxation_and_ground_state": ["The learned potential PET-OMat, first guess at the structure, which DFT may not use (10 atoms): 7 s on 4 vCPUs (Intel Xeon).", "r²SCAN single point (10 atoms, 120 k-points, spin-polarised): 1.9 min on 4 vCPUs (AMD EPYC).", "r²SCAN relaxation, 10 runs (spin-polarised): from 23 s (10 atoms, 432 k-points, 7 steps) to 45 s (20 atoms, 216 k-points, 14 steps) on 16 vCPUs (AMD EPYC), summing to 5.3 min.", "r²SCAN single point, 21 runs (10 atoms, light settings): from 10 s (432 k-points) to 55 s (432 k-points, spin-polarised) on 4 vCPUs (AMD EPYC), summing to 7.8 min.", "r²SCAN single point, 30 runs (spin-polarised): from 5 s (20 atoms, 216 k-points, light settings) to 41 s (20 atoms, 576 k-points) on 16 vCPUs (AMD EPYC), summing to 7.0 min.", "r²SCAN single point with band energies (20 atoms, 576 k-points, bands at 333 k-points, spin-polarised): 42 s on 16 vCPUs (AMD EPYC).", "Together these used 4.1 vCPU-hours."]}}